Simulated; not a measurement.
{"formula": "NaNi2S3", "space_group": "P-3m1", "property": "relaxed structure and formation energy", "method": {"name": "r²SCAN", "program": "dft", "known_error": "On compounds other than oxides and halides in our tests, it missed measured formation enthalpies by 0.06 eV per atom and volumes by 1.6% on average. Its competing phases and elements may have used any of our builds. Put on one zero, their energies agreed within 0.13 meV per atom in nine of ten, but about one magnetic run in fifty ended in another state."}, "notes": ["A learned potential took the relaxation's first steps, and DFT finished it. No distortion of lower symmetry was looked for, except any that an order of spins or orbitals brings, so the crystal may be unstable against one.", "The hull is built from a list of measured and predicted phases of these elements, in the same method. Most of those were relaxed by a learned potential and then loosely by DFT, which in a few left the potential's cell as it was.", "In our tests the cohesive energies of 22 transition metals missed by 0.4 eV per atom on average, and a compound carries its elements' errors in proportion.", "A label such as Ni1 counts that element's sites, in the structure's order.", "The formation energy is relative to bcc Na, ferromagnetic fcc Ni and orthorhombic S₈.", "Our list of phases has no other structure of this formula, so none was compared."], "caution": "Some of these results are doubtful; see the notes after them.", "values": {"formation_energy_eV_per_atom": -0.665, "energy_above_hull_meV_per_atom": 21, "cohesive_energy_eV_per_atom": 3.87, "band_gap_eV": 0.54, "gap_is_direct": false, "least_direct_gap_eV": 0.62, "density_g_per_cm3": 3.59, "volume_Å3_per_atom": 18.22, "magnetic_order": "none", "dimensions_of_bonding": 3, "is_polar": false, "nearest_neighbours_Å": {"Ni–S": 2.19, "Na–S": 2.94}, "neighbours": {"Na": "9 S (3 at 2.94 and 6 at 3.53 Å) and 3 Ni at 3.06 Å [3 more S at 3.98 Å]", "Ni1": "6 S at 2.26 Å [NiS₆ octahedron, angles 83 to 97°]", "Ni2": "4 S at 2.19 Å [NiS₄ square, angles 86 to 94°]", "S": "3 Ni (2 at 2.19 and 1 at 2.26 Å) and 3 Na (1 at 2.94 and 2 at 3.53 Å)"}, "shortest_distances_of_other_pairs_Å": {"Ni–Ni": 3.3, "Na–Na": 3.94}, "lowest_mixture_of_other_formulas": [{"formula": "Ni3S4", "space_group": "Fd-3m", "share_of_atoms": 0.583, "formation_energy_eV_per_atom": -0.484, "structure_is_from": "the Materials Project"}, {"formula": "Na2NiS2", "space_group": "Cmc2_1", "share_of_atoms": 0.417, "formation_energy_eV_per_atom": -0.968, "structure_is_by_analogy": true}], "energy_above_that_mixture_meV_per_atom": 21}, "structure": {"cell": {"a": 6.59, "c": 5.814}, "sites": [["Na", "2d", "1/3", "2/3", 0.4125], ["Ni", "1a", 0, 0, 0], ["Ni", "3e", 0.5, 0, 0], ["S", "6i", 0.1714, 0.8286, 0.8067]], "relaxed_in": "r²SCAN", "before_relaxation": {"source": "a calculated one from the Alexandria database", "space_group": "P-3m1", "cell": {"a": 6.682, "c": 5.801}, "sites": [["Na", "2d", "1/3", "2/3", 0.4106], ["Ni", "1a", 0, 0, 0], ["Ni", "3e", 0.5, 0, 0], ["S", "6i", 0.1719, 0.8281, 0.8109]]}}, "notes_on_the_results": {"notes": ["With a gap as narrow as this crystal's, r²SCAN can put the wrong valley lowest, as it does in Ge.", "Through its 9 S, Na shares faces with 3 Na, edges with 9 Ni, and corners with 6 Na and 9 Ni. Through its 6 S, Ni1 shares edges with 6 Na and 6 Ni, and corners with 6 Na. Through its 4 S, Ni2 shares edges with 4 Na and 2 Ni, and corners with 4 Na and 4 Ni (Ni–S–Ni 98°).", "The relaxed crystal is itself among the listed phases, one from Alexandria.", "No lower state came from starting with parallel spins.", "The band gap is indirect, from K to M. The least direct gap lies at M.", "At its size, the gap in r²SCAN is typically 20 to 40% too narrow, by our tests, and can be under half the real one."]}, "run_times": {"relaxation_and_ground_state": ["The learned potential PET-OMat, first guess at the structure, which DFT may not use (12 atoms): 9 s on 4 vCPUs (AMD EPYC).", "r²SCAN single point, 5 runs (12 atoms): from 4 s (80 k-points, light settings) to 11 s (288 k-points) on 4 vCPUs, summing to 38 s.", "r²SCAN relaxation (12 atoms, 5×5×5 k-mesh, 6 steps): 14 s on 4 vCPUs (Intel Xeon 6975P-C).", "r²SCAN single point with band energies, 2 runs (12 atoms, 150 k-points): 10 s (bands at 49 k-points) and 19 s (bands at 94 k-points) on 4 vCPUs.", "Together these used 6.0 vCPU-minutes."]}}